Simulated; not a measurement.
{"formula": "AgCuNp2O8", "space_group": "P-1", "property": "refractive index and optical absorption", "method": {"name": "r²SCAN by independent particles, moved to HSE06's gap, without excitons, local fields, phonons or spin–orbit coupling", "program": "dft", "known_error": "We have no test on magnets, and in our tests on 54 other crystals with direct gaps over 1.2 eV, it missed the refractive index measured below the gap by 3% on average."}, "notes": ["Spin–orbit coupling, which is left out, splits a partly filled f shell, and may change the gap and this spectrum markedly.", "HSE06 can hold up moments and open a false gap in a compound of more than divalent copper that is really a metal.", "The onsets share the error of HSE06's gap. We have no test on such magnets, and in our tests on four magnetic dioxides of actinides HSE06 missed the measured gap by 0.3 eV on average.", "The remaining notes are on the crystal's structure and ground state.", "The crystal's structure is within 0.1 Å of space group C2/m.", "r²SCAN binds monovalent Cu in oxides too weakly against divalent Cu and the metal, by about 0.1 eV for each Cu atom in our test against measurement. So it makes Cu₂O unstable against CuO and Cu, though the real one is stable.", "A partly filled 5f shell has several states in r²SCAN, and a calculation can end in one that is up to 0.1 eV per atom above the lowest, with another gap and another ranking of the magnetic orders. An order of the 5f electrons can distort a crystal far more here than it really does: in our tests it strained a cubic one by 3.5%.", "The ground state's moments on neptunium are the spins alone, without the orbital moments that spin–orbit coupling brings. The real moments on neptunium, and their order, may be quite different, or they may vanish.", "r²SCAN puts the filled 5f levels of neptunium too high and the empty ones too low, so the real gap may be much wider than r²SCAN's, as it was by 1.5 to 2 eV in our tests of three dioxides.", "r²SCAN can choose the wrong magnetic order, or give one to a crystal that really has none."], "caution": "Some of these results are doubtful; see the notes after them.", "structure": {"cell": {"a": 4.703, "b": 4.708, "c": 7.09, "alpha": 86.31, "beta": 85.88, "gamma": 88.22}, "sites": [["Ag", "1a", 0, 0, 0], ["Cu", "1b", 0, 0, 0.5], ["Np", "2i", 0.4941, 0.4953, 0.2549], ["O", "2i", 0.2129, 0.2101, 0.289], ["O", "2i", 0.2262, 0.2221, 0.7637], ["O", "2i", 0.2965, 0.6998, 0.4984], ["O", "2i", 0.3097, 0.6853, 0.9977]], "relaxed_in": "r²SCAN", "starting_structure": "a calculated one from the Alexandria database"}, "values": {"refractive_index_at_long_wavelengths": 2.61, "electronic_permittivity": 6.81, "refractive_index_at_589_nm": 2.09, "refractive_index_at_589_nm_by_polarisation": {"at 45° from b": 1.31, "at 45° from a": 2.16, "at 17° from c": 2.79}, "birefringence_at_long_wavelengths": 0.273, "birefringence_at_589_nm": 1.484, "abbe_number": null, "onset_of_direct_absorption_at_1_per_μm_eV": 1.98, "onset_above_band_gap_eV": 0.12, "onset_of_direct_absorption_at_10_per_μm_eV": 1.99, "direct_absorption_at_589_nm_per_μm": 36, "efficiency_of_an_ideal_solar_cell_0.5_μm_thick_by_direct_absorption_percent": 21.2}, "ground_state": {"method": "r²SCAN", "program": "dft", "energy_above_hull_meV_per_atom": 43, "magnetic_order": "antiferromagnetic", "kind_of_order_is_decided_in_this_method": false}, "notes_on_the_results": {"notes": ["Every transition is moved up by 1.34 eV, which makes the least direct gap 1.98 eV, as in HSE06. The band gap in HSE06 is 1.86 eV, and without phonons nothing is absorbed between the two.", "The transition across r²SCAN's least direct gap is weak: its Kane energy 2|p|²/m is 0.16 eV, as a mean over polarisations. No transition at that point up to 3.0 eV higher has a mean Kane energy of 1 eV. But absorption is strong just above that gap, so the transition across the least direct gap doesn't describe the edge.", "The polarisations' onsets lie close together: their spread, from where one reaches 1 per μm to where all do, is 0.05 eV.", "Up to 9 eV, the mean ε₂, smoothed by 0.1 eV, has peaks of 6.9 at 2.1 eV, 5.7 at 4.8 eV and 6.0 at 6.5 eV.", "Light of 589 nm lies above the direct gap, so the index there is the real part of a complex one, which we haven't tested and which can change fast with the wavelength. The mean index doesn't rise from 656 nm to 486, where it is 3.33 and 2.48, so it has no Abbe number.", "The mean indices, the absorption, its onsets and the efficiency are from n and k averaged over the three principal polarisations, whose permittivities are the eigenvalues of the complex tensor. The electronic permittivity is the mean of those eigenvalues in the static limit, and so needn't be the mean index squared. At 589 nm the three polarisations have indices of 1.31, 2.18 and 2.78, and coefficients 4πk/λ of 85, 22 and 1.4 per μm. The principal polarisations aren't all linear here, so their indices differ from those of linear ones, which give the birefringence. Where the polarisations differ much, a real film or powder can be far from their mean, depending on its grains' size and orientation. For the first polarisation, ε₁ is negative, and a flat face would reflect 75% of the light, so the coefficient says how fast light dies away inside the crystal, and not how much of a beam is absorbed. Strong transitions at lower photon energies push at least one polarisation's ε₁ near or below zero there. Local fields and those transitions' lifetimes would move and weaken that resonance, so the values at this wavelength are only rough.", "Sunlight (AM1.5G) offers 18.1 mA/cm² above the band gap of 1.86 eV, of which a film 500 nm thick on a mirror, with no reflection at its front, absorbs 14.9 by direct transitions. With only the radiative loss of a perfect absorber with that gap, a film's efficiency would be 21.2%. That is as uncertain as the absorption near the edge.", "The shift exceeds the gap that it corrects, so the strength of the absorption near the edge is uncertain. Where that absorption is strong, the index is uncertain too, even at long wavelengths. In a magnet one shift for all transitions is crude, and those within an ion's own shell, which colour many such crystals, are missing. With Np, spin–orbit coupling could lower the edge by anything from almost nothing to about 1.2 eV, and no value from this spectrum is corrected for that. If p, d or f levels of Np form a band edge, spin–orbit coupling mixes them, which can brighten a weak or forbidden transition, though not one that parity forbids. r²SCAN misplaces the f levels of Np, so the transitions from or to them are unreliable.", "The remaining notes are on the crystal's structure and ground state.", "The crystal's relaxation began in space group Cmmm with 12 atoms in the primitive cell, and didn't keep that symmetry.", "Against the structure on which the magnetic orders were first compared, the lowest one's relaxation strains the crystal by up to 5.4% and shifts atoms by up to 0.21 Å."]}, "run_times": {"this_property": ["HSE06 single point with band energies, 2 runs (24 atoms, 30 k-points, bands at 10 k-points, spin-polarised): 21 min each on 16 vCPUs (Intel Xeon).", "PBEsol+U single point, 2 runs (24 atoms, 8 k-points, spin-polarised): 35 s each on 4 vCPUs (Intel Xeon).", "PBEsol+U search for the lowest filling of the orbitals (24 atoms, 8 k-points, spin-polarised, light settings): 1.9 min on 4 vCPUs (Intel Xeon).", "r²SCAN single point with independent-particle optics, 2 runs (24 atoms, 288 k-points, spin-polarised): 3.4 min (1 k-point for the optics, 79 empty bands) and 2.5 h (117 empty bands, k·p interpolation between the k-points) on 16 vCPUs (Intel Xeon).", "Together these used 53 vCPU-hours."]}}